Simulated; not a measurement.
{"formula": "YAl2N3", "space_group": "Cmc2_1", "property": "infrared spectrum", "method": {"name": "r²SCAN, from the harmonic vibrations at Γ and the Born charges", "program": "dft", "known_error": "In our tests of r²SCAN on 200 measured infrared and Raman lines of 41 crystals, half of the frequencies were within 1.6% and nine in ten within 7%, soft ones worst, but no intensity was compared with a measurement."}, "notes": ["By symmetry, the optical modes are 8A2, seen in Raman spectra alone; and 9A1 + 7B1 + 9B2, seen in both Raman and infrared spectra.", "Only a few kinds of bond are examined in naming a mode's motion, so it may also stretch others.", "The lines are at their harmonic, transverse frequencies. Stability away from Γ wasn't calculated. Intensities are areas, averaged over directions and for a mole of the formula as it's written. A relative one has the largest as 100, and is null where symmetry forbids the line. Brackets give the direction of the field that is absorbed. Only the main shares of the kinetic energy are given.", "The remaining notes are on the crystal's structure and ground state.", "The gap in r²SCAN is typically 20 to 30% too narrow, by our tests."], "caution": "Some of these results are doubtful; see the notes after them.", "values": {"infrared_active_lines": 25, "strongest_line_cm-1": 701, "its_intensity_km_per_mol": 1114, "total_intensity_km_per_mol": 6943, "highest_polar_longitudinal_frequency_cm-1": 843, "lines": [{"frequency_cm-1": 151, "symmetry": "A2", "relative_intensity": null, "raman_active": true, "kinetic_energy": "Y 84%"}, {"frequency_cm-1": 171, "symmetry": "A1 (∥ c)", "relative_intensity": 7, "raman_active": true, "kinetic_energy": "Y 69%, Al 18%"}, {"frequency_cm-1": 175, "symmetry": "B2 (∥ b)", "relative_intensity": 0, "raman_active": true, "kinetic_energy": "Y 95%"}, {"frequency_cm-1": 182, "symmetry": "A1 (∥ c)", "relative_intensity": 21, "raman_active": true, "kinetic_energy": "Y 58%, N 22%, Al 20%"}, {"frequency_cm-1": 232, "symmetry": "B2 (∥ b)", "relative_intensity": 10, "raman_active": true, "kinetic_energy": "Y 51%, Al 33%, N 17%"}, {"frequency_cm-1": 295, "symmetry": "A1 (∥ c)", "relative_intensity": 0, "raman_active": true, "kinetic_energy": "Al 45%, N 34%, Y 21%"}, {"frequency_cm-1": 299, "symmetry": "B1 (∥ a)", "relative_intensity": 14, "raman_active": true, "kinetic_energy": "Y 49%, Al 34%, N 16%"}, {"frequency_cm-1": 322, "symmetry": "A2", "relative_intensity": null, "raman_active": true, "kinetic_energy": "Al 73%, N 21%"}, {"frequency_cm-1": 340, "symmetry": "B2 (∥ b)", "relative_intensity": 0, "raman_active": true, "kinetic_energy": "N 77%, Al 22%"}, {"frequency_cm-1": 371, "symmetry": "A1 (∥ c)", "relative_intensity": 26, "raman_active": true, "kinetic_energy": "N 81%, Al 18%"}, {"frequency_cm-1": 373, "symmetry": "A2", "relative_intensity": null, "raman_active": true, "kinetic_energy": "Al 83%, N 17%"}, {"frequency_cm-1": 376, "symmetry": "B1 (∥ a)", "relative_intensity": 3, "raman_active": true, "kinetic_energy": "Al 78%, N 20%"}, {"frequency_cm-1": 405, "symmetry": "B2 (∥ b)", "relative_intensity": 4, "raman_active": true, "kinetic_energy": "Al 67%, N 31%"}, {"frequency_cm-1": 430, "symmetry": "A2", "relative_intensity": null, "raman_active": true, "kinetic_energy": "Al 50%, N 41%"}, {"frequency_cm-1": 446, "symmetry": "A1 (∥ c)", "relative_intensity": 15, "raman_active": true, "kinetic_energy": "Al 62%, N 36%"}, {"frequency_cm-1": 467, "symmetry": "B2 (∥ b)", "relative_intensity": 54, "raman_active": true, "kinetic_energy": "N 91%"}, {"frequency_cm-1": 482, "symmetry": "B1 (∥ a)", "relative_intensity": 5, "raman_active": true, "kinetic_energy": "Al 92%"}, {"frequency_cm-1": 511, "symmetry": "A2", "relative_intensity": null, "raman_active": true, "kinetic_energy": "N 55%, Al 44%"}, {"frequency_cm-1": 513, "symmetry": "A1 (∥ c)", "relative_intensity": 10, "raman_active": true, "kinetic_energy": "N 69%, Al 31%"}, {"frequency_cm-1": 527, "symmetry": "B2 (∥ b)", "relative_intensity": 12, "raman_active": true, "kinetic_energy": "Al 54%, N 43%"}, {"frequency_cm-1": 534, "symmetry": "A1 (∥ c)", "relative_intensity": 30, "raman_active": true, "kinetic_energy": "N 69%, Al 31%"}, {"frequency_cm-1": 537, "symmetry": "B1 (∥ a)", "relative_intensity": 95, "raman_active": true, "kinetic_energy": "N 79%, Al 21%"}, {"frequency_cm-1": 569, "symmetry": "B2 (∥ b)", "relative_intensity": 17, "raman_active": true, "kinetic_energy": "N 51%, Al 49%"}, {"frequency_cm-1": 630, "symmetry": "B1 (∥ a)", "relative_intensity": 80, "raman_active": true, "kinetic_energy": "N 78%, Al 22%", "motion": "stretches Al–N"}, {"frequency_cm-1": 637, "symmetry": "A2", "relative_intensity": null, "raman_active": true, "kinetic_energy": "N 83%, Al 17%", "motion": "stretches Al–N"}, {"frequency_cm-1": 657, "symmetry": "A1 (∥ c)", "relative_intensity": 94, "raman_active": true, "kinetic_energy": "N 71%, Al 29%", "motion": "stretches Al–N"}, {"frequency_cm-1": 699, "symmetry": "A2", "relative_intensity": null, "raman_active": true, "kinetic_energy": "N 82%, Al 18%", "motion": "stretches Al–N"}, {"frequency_cm-1": 700, "symmetry": "B1 (∥ a)", "relative_intensity": 2, "raman_active": true, "kinetic_energy": "N 90%", "motion": "stretches Al–N"}, {"frequency_cm-1": 701, "symmetry": "B2 (∥ b)", "relative_intensity": 100, "raman_active": true, "kinetic_energy": "N 69%, Al 31%", "motion": "stretches Al–N"}, {"frequency_cm-1": 722, "symmetry": "A1 (∥ c)", "relative_intensity": 4, "raman_active": true, "kinetic_energy": "N 83%, Al 17%", "motion": "stretches Al–N"}, {"frequency_cm-1": 733, "symmetry": "B2 (∥ b)", "relative_intensity": 0, "raman_active": true, "kinetic_energy": "N 96%", "motion": "stretches Al–N"}, {"frequency_cm-1": 743, "symmetry": "A2", "relative_intensity": null, "raman_active": true, "kinetic_energy": "N 91%", "motion": "stretches Al–N"}, {"frequency_cm-1": 757, "symmetry": "B1 (∥ a)", "relative_intensity": 17, "raman_active": true, "kinetic_energy": "N 87%", "motion": "stretches Al–N"}]}, "structure": {"cell": {"a": 10.126, "b": 5.737, "c": 5.126}, "sites": [["Y", "4a", 0, 0.1934, 0], ["Al", "8b", 0.1756, 0.3348, 0.4737], ["N", "4a", 0, 0.2114, 0.5281], ["N", "8b", 0.1942, 0.3622, 0.1092]], "relaxed_in": "r²SCAN", "starting_structure": "a calculated one from the Materials Project"}, "ground_state": {"method": "r²SCAN", "program": "dft", "energy_above_hull_meV_per_atom": 99, "magnetic_order": "none"}, "notes_on_the_results": {"notes": ["The second strongest line, at 537 cm⁻¹, is 95% as strong as the strongest, so a small error could make them change places.", "The Born charges, as means over directions and each element's atoms, are 3.57 for Y, 2.51 for Al and −2.86 for N."]}, "run_times": {"this_property": ["r²SCAN DFPT Γ-point phonons, permittivity and Born charges with their ground state (12 atoms, 96 k-points, further k-points of its own for the field's response): 20 s on 16 vCPUs (AMD EPYC)."]}}